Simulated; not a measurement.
{"formula": "Li2Sb", "space_group": "P-62c", "property": "orbital make-up of the electronic states", "method": {"name": "r²SCAN, with Löwdin's projections of the states", "program": "our DFT code", "known_error": "In our tests on 61 crystals, our DFT code and VASP agreed within 0.05 eV on a centre and 1 point on a share nine times in ten, but another choice of orbitals often changes a share by 10 to 60% of itself, and typically moves a centre by 0.1 eV, or by 0.3 for an early metal's d and 0.7 for a metal's p."}, "notes": ["Our DFT code projects the states on free atoms' orbitals, made orthogonal by Löwdin's method, and our own script averages over energy, so counts and shares are approximate.", "A shell's centre is the mean energy of the middle 80% of its filled states, over all its element's atoms, and its marks are the means around their 10% and 90% points. Its count includes its share of the bonds, so a formally empty shell has one too.", "Energies are from the Fermi level, and states are counted down to −17 eV. A shell may have gaps between its marks, so its centre is a mean and needn't be a level. Weight in a distant band can pull a mark far out, and the centre too.", "Densities of states are of both spins, and are converged to about 5%, except beside narrow peaks and in dips. Those at the Fermi level are averaged over about 0.1 eV, so beside a steep edge they take in its tail.", "The rest of the states lies in shells that aren't named, such as most elements' outer s, or in no orbital, as between the atoms. Most metals' empty p shells aren't projected on, so their neighbours' counts and shares take in part of that weight.", "These states are calculated without spin–orbit coupling, which would split Sb 5p."], "values": {"filled_shells": {"Sb 5s": {"electrons_per_atom": 1.7, "centre_eV": -8.97, "lower_mark_eV": -10.2, "upper_mark_eV": -6.0}, "Sb 5p": {"electrons_per_atom": 4.3, "centre_eV": -2.17, "lower_mark_eV": -3.9, "upper_mark_eV": -0.7}}, "states_at_the_fermi_level_per_eV_per_atom": 0.16, "mean_states_per_eV_per_atom_in_ranges_from_the_fermi_level": {"−1.5 to 0 eV": 0.34, "−0.3 to 0 eV": 0.22, "0 to 0.3 eV": 0.079, "0 to 1.5 eV": 0.078}, "shares_at_the_fermi_level_percent": {"Sb 5p": 91, "Sb 5s": 1, "the rest": 8}, "states_at_the_fermi_level_per_eV_per_atom_of_its_element": {"Sb 5s": 0.007, "Sb 5p": 0.44}}, "structure": {"cell": {"a": 7.941, "c": 6.521}, "sites": [["Li", "6g", 0.2915, 0, 0], ["Li", "6h", 0.0091, 0.6357, 0.25], ["Sb", "2b", 0, 0, 0.25], ["Sb", "4f", "1/3", "2/3", 0.5223]], "relaxed_in": "r²SCAN", "starting_structure": "a measured one from the Crystallography Open Database"}, "ground_state": {"method": "r²SCAN", "program": "our DFT code", "energy_above_hull_meV_per_atom": 0, "magnetic_order": "none"}, "notes_on_the_results": {"notes": ["Within 1.5 eV of the Fermi level the density of states, per eV and atom and averaged over about 0.1 eV, is highest (0.57) at −1.15 eV. Within 1.5 eV of the Fermi level it is lowest (0.056) at +0.20 eV."]}, "run_times": {"this_property": ["Our DFT code, r²SCAN single point with density of states (18 atoms, 150 k-points, 10×10×10 k-mesh for the density of states): 29 s on 16 vCPUs (AMD EPYC)."]}}